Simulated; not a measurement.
{"formula": "UO3", "space_group": "Pm-3m", "property": "point defect", "of": {"defect": "interstitial U"}, "method": {"name": "DD-RSH-CAM supercell at one k-point, with the atoms held where r²SCAN left them after a search in PBEsol, and corrected for its size", "program": "VASP 6.6.1, with our DFT code for the band gap and the permittivities, and pydefect 0.10.1 for the correction"}, "notes": ["The remaining notes are on the crystal's structure and ground state.", "A real form can lie above another if it is made at high pressure or temperature. DFT can also misrank two forms, as r²SCAN puts rutile above anatase, and hcp Co above bcc.", "Where empty 5f levels set the gap, that in r²SCAN can be far narrower than a hybrid functional's, and we haven't tested it against measurement.", "With spin–orbit coupling a gap in r²SCAN is usually too narrow, so it needn't be nearer the real one than the gap without."], "caution": "Some of these results are doubtful; see the notes after them.", "values": {"stable_charges": null, "transition_levels": null}, "structure": {"cell": {"a": 4.14}, "sites": [["U", "1a", 0, 0, 0], ["O", "3d", 0.5, 0, 0]], "relaxed_in": "r²SCAN", "starting_structure": "a measured one from the Crystallography Open Database"}, "ground_state": {"method": "r²SCAN", "program": "our DFT code", "energy_above_hull_meV_per_atom": 19, "magnetic_order": "none"}, "notes_on_the_results": {"notes": ["The perfect crystal gains by a distortion that a defect or a carrier set off in another calculation, so it is probably unstable at 0 K, and these numbers are for the undistorted form.", "Charges from +6 to +2 were calculated, in a supercell of 48 atoms whose images lie 10.1 Å apart. There, at one mean-value k-point, away from Γ, VASP relaxed 13 defect structures with PBEsol, and then, with r²SCAN, the best at each charge that the defect held. A relaxation stops, often at its first step in the second functional, once it is predicted to gain under 4 meV more in the first or 8 meV in the second, and that gain is counted. One that runs out of steps may have up to 50 meV left. The size correction (after Kumagai and Oba) uses a static permittivity of 23.", "VASP then ran DD-RSH-CAM on five of the defect's structures and on the perfect cell, with the atoms held. Those are the states that were stable in r²SCAN or might become so, with any other spin that lay lowest in PBEsol but that neither of the two could hold, and the hybrid hasn't tested any other charge. The valence-band top is the perfect cell's highest level, moved by r²SCAN's step from its k-point to the true top, and the gap of 4.5 eV is DD-RSH-CAM's by our DFT code. These values leave out spin–orbit coupling, which narrows the ground state's gap by 0.84 eV. DD-RSH-CAM's share of exact exchange falls from 100% at short range to 17% at long range, which is the inverse of the crystal's electronic permittivity, and is half way between at 0.4 Å. Where a band edge is made of f levels, DD-RSH-CAM's gap can be far too wide. In our tests of CeO₂ and ThO₂, whose f shells are empty, it is 5.0 and 7.3 eV, where HSE06 gives 3.6 and 6.1.", "Its levels in DD-RSH-CAM aren't settled, since not every run finished soundly.", "Counting from the valence-band top, the study from r²SCAN's energies, in HSE06's gap of 3.2 eV, has (+6/+5) at 1.55 eV; (+5/+3) at 1.86 eV; (+3/+2) not settled; (+2/+1) not settled; (+1/0) not settled. That puts (+6/+5) 1.69 eV and (+5/+3) 1.38 eV below HSE06's conduction-band bottom. Not all of that study's levels are settled.", "These further numbers aren't settled. By DD-RSH-CAM's own states, at +6, +5, +4 and +3, (+6/+5) lies 1.17 eV above the valence-band top, and (+5/+3) lies 1.76 eV above the valence-band top.", "The remaining notes are on the crystal's structure and ground state.", "The crystal lies 19 meV per atom above another structure of this formula, one from our own calculations in space group I4/mmm."], "on_the_method": {"known_error": "This sort of defect wasn't checked systematically, but donors' levels deeper than 0.1 eV were 0.4 eV from measured ones on average, and anion vacancies' 0.2 eV."}}, "run_times": {"this_property": ["Our DFT code, r²SCAN DFPT permittivity and Born charges with their ground state (4 atoms, 256 k-points, 256-point k-mesh for the field's response in a reduced basis, 800-point k-mesh for the sum of the electric susceptibility): 34 s on 4 vCPUs (AMD EPYC).", "Our DFT code, RPA@r²SCAN dielectric matrix at one q-point with its ground state (4 atoms, 2×2×2 k-mesh, 637 empty bands, 150 eV screening cutoff): 7 s on 4 vCPUs (Intel Xeon).", "Our DFT code, DD-RSH-CAM single point (4 atoms, 128 k-points): 18 s on 16 vCPUs (Intel Xeon).", "Our DFT code, r²SCAN single point (4 atoms, 128 k-points): 2 s on 4 vCPUs (AMD EPYC).", "Our DFT code, HSE06 single point (4 atoms, 128 k-points): 5 s on 16 vCPUs (Intel Xeon).", "Our DFT code, r²SCAN single point with band energies (4 atoms, 256 k-points, bands at 4 k-points): 6 s on 4 vCPUs (Intel Xeon).", "Our DFT code, r²SCAN DFPT Γ-point phonons, permittivity and Born charges with their ground state (4 atoms, 256 k-points, 256-point k-mesh for the field's response in a reduced basis, 800-point k-mesh for the sum of the electric susceptibility): 91 s on 4 vCPUs (Intel Xeon).", "pydefect, finite-size charge corrections, 23 runs: 1 to 3 s each on 4 vCPUs, summing to 49 s.", "Its runs, timed or not, include those on the perfect crystal, and the semilocal search for the defect's structures."]}}